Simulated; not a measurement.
{"formula": "RbK2GdNb2O8", "space_group": "P-3m1", "property": "magnetic ground state among collinear orders", "method": {"name": "r²SCAN", "program": "dft", "known_error": "On compounds whose moments are Gd's in our tests, it told rightly whether a magnet has a net moment or is an antiferromagnet in 74 of 88, and gave a net moment to 14 of the 68 antiferromagnets. Its competing phases and elements may have used any of our builds. Put on one zero, their energies agreed within 0.13 meV per atom in nine of ten, but about one magnetic run in fifty ended in another state."}, "notes": ["The moments are spins alone, and a site's is that within a sphere whose radius is about 0.4 of its atom's shortest bond.", "In a wide-gap oxide of Ti, V, Nb, Ta, Mo or W, the gap in r²SCAN is typically 0 to 15% below the measured edge of absorption, by our tests."], "caution": "Some of these results are doubtful; see the notes after them.", "values": {"magnetic_order": "ferromagnetic", "kind_of_order_is_decided_in_this_method": false, "net_moment_μB_per_formula_unit": 7.0, "magnetisation_T": 0.32, "site_moments_μB": {"Gd": 6.85}, "list_of_orders": [{"order": "spins opposed in 2/3 of the Gd–Gd pairs at 6.17 Å and all at 7.72 Å", "energy_meV_per_magnetic_atom": -0.2}, {"order": "spins opposed in 2/3 of the Gd–Gd pairs at 6.17 Å and none at 7.72 Å", "energy_meV_per_magnetic_atom": -0.2}, {"order": "parallel spins", "energy_meV_per_magnetic_atom": 0}, {"order": "spins opposed in none of the Gd–Gd pairs at 6.17 Å and all at 7.72 Å", "energy_meV_per_magnetic_atom": 0.0}]}, "structure": {"cell": {"a": 6.169, "c": 7.716}, "sites": [["Rb", "1a", 0, 0, 0], ["K", "2d", "1/3", "2/3", 0.3292], ["Gd", "1b", 0, 0, 0.5], ["Nb", "2d", "1/3", "2/3", 0.7705], ["O", "2d", "1/3", "2/3", 0.003], ["O", "6i", 0.1714, 0.8286, 0.6788]], "relaxed_in": "r²SCAN", "starting_structure": "a calculated one from the Open Quantum Materials Database"}, "ground_state": {"method": "r²SCAN", "program": "dft", "energy_above_hull_meV_per_atom": 17}, "notes_on_the_results": {"notes": ["By their coarse meshes of k-points, the list's energies can be several meV off.", "The lowest orders that were compared lie within 1 meV per magnetic atom of each other, so in this method the crystal would order only below about 10 K, if at all, unless other pairs of spins couple more strongly.", "The magnetic order is undecided, since the lowest states are too close to rank with confidence. One of them has opposed spins and no net moment, and the values are for another.", "No state is clearly lower than this one, of those found from four collinear starts. The list's distances and energies, per Gd, are from rougher runs with fewer k-points, on the structure relaxed from parallel spins. With the full k-points, and relaxed only where that promised a gain, the best other state lies 0.2 meV per Gd lower. That is so slight that parallel spins are shown by convention. The gap depends on the order: in r²SCAN and on the same k-points, another state, with opposed spins and no net moment, has a gap that is 0.09 eV wider."]}}